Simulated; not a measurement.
{"formula": "Ta4GaC2S", "space_group": "P-6m2", "property": "Bader charges", "method": {"name": "r²SCAN, with Bader's analysis of the density", "program": "our DFT code", "known_error": "In our tests on over 100 crystals, our DFT code's and VASP's mean charges of an element differed by 0.01 e in the median, and by about 0.3 e at most, in perchlorates, where our DFT code's match a calculation with all the electrons."}, "notes": ["Sites are numbered by element in the order of the structure's list, and are given only where an element's atoms differ by 0.05 e or more.", "A Bader charge is not an oxidation state: in a salt it's usually smaller, and in an alloy it also counts how the atoms share the space.", "Our own script averages the atoms' charges, and gives any maximum of the density on a bond between two like atoms of a non-metal or metalloid to those atoms.", "Electrons between the atoms, as in an electride, count as an atom's unless the density has a maximum there.", "The values leave out spin–orbit coupling."], "structure": {"cell": {"a": 3.211, "c": 12.442}, "sites": [["Ta", "2g", 0, 0, 0.3552], ["Ta", "2h", "1/3", "2/3", 0.1698], ["Ga", "1a", 0, 0, 0], ["C", "2i", "2/3", "1/3", 0.2615], ["S", "1d", "1/3", "2/3", 0.5]], "relaxed_in": "r²SCAN", "starting_structure": "a calculated one from the Open Quantum Materials Database"}, "values": {"mean_charges_e": {"Ta": 1.53, "Ga": -0.73, "C": -2.03, "S": -1.32}, "charges_of_unlike_sites_e": {"Ta1": 1.67, "Ta2": 1.4}, "mean_basin_volumes_Å3": {"Ta": 12.9, "Ga": 19.3, "C": 11.2, "S": 17.8}}, "ground_state": {"method": "r²SCAN", "program": "our DFT code", "energy_above_hull_meV_per_atom": 77, "magnetic_order": "none"}, "run_times": {"this_property": ["Our DFT code, r²SCAN single point with Bader charges (8 atoms, 900 k-points): 31 s on 4 vCPUs (AMD EPYC)."]}}